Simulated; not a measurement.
{"formula": "PbZrO3", "space_group": "Amm2", "property": "band gap under pressure", "method": {"name": "r²SCAN, from cells of slightly less and more volume with the shape and atoms relaxed, at 0 K", "program": "dft", "known_error": "In our tests of r²SCAN on nine mostly stiff crystals without moments, the gap's dE/d ln V was on average 1.0 eV from the measured one and its dE/dP 7 meV per GPa, though a soft crystal's error per GPa can be many times that."}, "notes": ["The slopes leave out spin–orbit coupling, which can change them.", "The remaining notes are on the crystal's structure and ground state.", "A real form can lie above another if it is made at high pressure or temperature. DFT can also misrank two forms, as r²SCAN puts rutile above anatase, and hcp Co above bcc.", "The gap in r²SCAN is typically 20 to 30% too narrow, by our tests.", "With spin–orbit coupling a gap in r²SCAN is usually too narrow, so it needn't be nearer the real one than the gap without."], "caution": "Some of these results are doubtful; see the notes after them.", "values": {"gap_slope_with_pressure_meV_per_GPa": -2.8, "gap_slope_with_log_volume_eV": 0.37, "least_direct_gap_slope_with_log_volume_eV": 1.16, "hydrostatic_bulk_modulus_GPa": 132}, "measured": ["Measured on PbZrO3 (orthorhombic perovskite, Pbam): bulk modulus 154 GPa.", "Measured on PbZrO3 (orthorhombic (I), Pbam): bulk modulus 154 GPa (K0' fixed at 4, Birch-Murnaghan fit, X-ray diffraction).", "Measured on PbZrO3 (orthorhombic (I), Pbam): bulk modulus 154 GPa (Birch-Murnaghan fit with K' fixed at 4, high-pressure X-ray diffraction)."], "structure": {"cell": {"a": 4.134, "b": 5.894, "c": 6.024}, "sites": [["Pb", "2a", 0, 0, 0], ["Zr", "2b", 0.5, 0, 0.4408], ["O", "2a", 0, 0, 0.3889], ["O", "4e", 0.5, 0.2342, 0.1517]], "relaxed_in": "r²SCAN", "starting_structure": "a calculated one from the Materials Project"}, "ground_state": {"method": "r²SCAN", "program": "dft", "energy_above_hull_meV_per_atom": 41, "band_gap_eV": 3.12, "band_gap_with_spin_orbit_eV": 2.84, "magnetic_order": "none"}, "notes_on_the_results": {"notes": ["With 2% less and more volume (steps of 0.02 in ln V), and the shape and atoms relaxed, the pressure changes by +2.79 and −2.50 GPa, which is a bulk modulus of 132 GPa. Each 1% of volume changes a by 0.27%, b by 0.25% and c by 0.49%.", "The r²SCAN gap changes by −8 meV when squeezed and by +7 meV when stretched, so dE/d ln V is 0.37 eV and dE/dP is −2.8 meV per GPa.", "The least direct gap changes by −24 meV when squeezed and by +22 meV when stretched, so its dE/d ln V is 1.16 eV and its dE/dP is −8.8 meV per GPa.", "A small strain leads to a lower energy, so the structure may be unstable, and these results are for it with its symmetry kept.", "A slope of under 1 eV in the volume is within the method's error, so even its sign is unsure.", "The remaining notes are on the crystal's structure and ground state.", "Another structure of this formula, a measured one (COD 2003071) in space group Pbam, lies 7 meV per atom below the crystal."]}, "run_times": {"this_property": ["r²SCAN relaxation in a fixed cell, 6 runs (5 atoms, 490 k-points): from 16 s (1 step) to 41 s (5 steps) on 4 vCPUs, summing to 3.2 min.", "r²SCAN single point with band energies, 3 runs (5 atoms, 128 k-points, bands at 78 k-points): 7 to 8 s each on 4 vCPUs (Intel Xeon), summing to 23 s.", "Together these used 15 vCPU-minutes."]}}